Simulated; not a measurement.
{"formula": "HfNbMnFe", "space_group": "P4mm", "property": "Bader charges", "method": {"name": "r²SCAN, with Bader's analysis of the density", "program": "our DFT code", "known_error": "In our tests on over 100 crystals, our DFT code's and VASP's mean charges of an element differed by 0.01 e in the median, and by about 0.3 e at most, in perchlorates, where our DFT code's match a calculation with all the electrons."}, "notes": ["A Bader charge is not an oxidation state: in a salt it's usually smaller, and in an alloy it also counts how the atoms share the space.", "Our own script averages the atoms' charges, and gives any maximum of the density on a bond between two like atoms of a non-metal or metalloid to those atoms.", "Electrons between the atoms, as in an electride, count as an atom's unless the density has a maximum there.", "The values leave out spin–orbit coupling.", "The remaining notes are on the crystal's structure and ground state.", "r²SCAN puts the magnetic metals Cr, Fe and Co too low in energy beside many of their compounds, so one that has been made can seem unstable, most of all where that element is among its competing phases.", "r²SCAN can give a metal moments that are too large, or that the real one lacks, and can choose the wrong order."], "values": {"mean_charges_e": {"Hf": 1.21, "Nb": 0.76, "Mn": -0.92, "Fe": -1.05}, "mean_basin_volumes_Å3": {"Hf": 13.8, "Nb": 14.5, "Mn": 15.4, "Fe": 15.7}}, "structure": {"cell": {"a": 3.101, "c": 6.18}, "sites": [["Hf", "1a", 0, 0, 0], ["Nb", "1a", 0, 0, 0.4971], ["Mn", "1b", 0.5, 0.5, 0.2625], ["Fe", "1b", 0.5, 0.5, 0.7392]], "relaxed_in": "r²SCAN", "starting_structure": "a calculated one from the Alexandria database"}, "ground_state": {"method": "r²SCAN", "program": "our DFT code", "energy_above_hull_meV_per_atom": 144, "magnetic_order": "antiferromagnetic"}, "run_times": {"this_property": ["Our DFT code, r²SCAN single point with Bader charges (8 atoms, 1,800 k-points, spin-polarised): 71 s on 16 vCPUs (AMD EPYC)."]}}